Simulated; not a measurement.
{"formula": "Zn3As2", "space_group": "P4_2/nmc", "property": "formation and cohesive energy", "units": {"formation energy": "eV per atom", "cohesive energy": "eV per atom"}, "notes": ["These energies are for 0 K, without zero-point motion, and without spin–orbit coupling unless their method names it.", "The starting structure is a calculated one from the Materials Project, with 40 atoms in the primitive cell.", "A method without structure_from relaxed the crystal itself. Its time sums all of its runs on this crystal, with any search of magnetic orders. A method with structure_from starts from that ground state, whose runs its time leaves out, and so does one with relaxed_again_from, which then relaxes the crystal by its own method. Runs on elements and free atoms, which many crystals share, are mostly left out too. Machines differ, so like runs' times can differ severalfold. K-points are counted before symmetry."], "calculated": {"learned potentials": [{"method": "MACE-MPA-0 (a learned potential that was trained on PBE), at its own relaxed structure and not DFT's", "program": "UPET 0.3.1; MACE 0.3.16; ASE 3.30", "values": {"formation energy": -0.146}, "vCPU_hours": 0.5, "longest_run": "The learned potentials MACE-MPA-0, PET-MAD, PET-OMat and PET-OMATPES, relaxation in each (80 atoms): 77 s on 4 vCPUs (AMD EPYC)", "time_is_shared_with": ["PET-MAD", "PET-OMATPES", "PET-OMat"]}, {"method": "PET-MAD (a learned potential that was trained on r²SCAN), at its own relaxed structure and not DFT's", "program": "UPET 0.3.1; MACE 0.3.16; ASE 3.30", "values": {"formation energy": -0.23}, "vCPU_hours": 0.5, "longest_run": "The learned potentials MACE-MPA-0, PET-MAD, PET-OMat and PET-OMATPES, relaxation in each (80 atoms): 77 s on 4 vCPUs (AMD EPYC)", "time_is_shared_with": ["PET-OMATPES", "PET-OMat", "MACE-MPA-0"]}, {"method": "PET-OMat (a learned potential that was trained on PBE), at its own relaxed structure and not DFT's", "program": "UPET 0.3.1; MACE 0.3.16; ASE 3.30", "values": {"formation energy": -0.139}, "vCPU_hours": 0.5, "longest_run": "The learned potentials MACE-MPA-0, PET-MAD, PET-OMat and PET-OMATPES, relaxation in each (80 atoms): 77 s on 4 vCPUs (AMD EPYC)", "time_is_shared_with": ["PET-MAD", "PET-OMATPES", "MACE-MPA-0"]}, {"method": "PET-OMATPES (a learned potential that was trained on r²SCAN), at its own relaxed structure and not DFT's", "program": "UPET 0.3.1; MACE 0.3.16; ASE 3.30", "values": {"formation energy": -0.234}, "vCPU_hours": 0.5, "longest_run": "The learned potentials MACE-MPA-0, PET-MAD, PET-OMat and PET-OMATPES, relaxation in each (80 atoms): 77 s on 4 vCPUs (AMD EPYC)", "time_is_shared_with": ["PET-MAD", "PET-OMat", "MACE-MPA-0"]}], "the local density approximation": [{"method": "LDA", "program": "our DFT code", "notes": ["Its PAW files were made for PBE, and in tests two programs' LDA formation energies typically differed by 0.01 eV per atom, and by 0.02 in oxides."], "values": {"formation energy": -0.086}, "vCPU_hours": 1.4, "longest_run": "Our DFT code, LDA relaxation (40 atoms, 64 k-points, 8 steps): 1.9 min on 16 vCPUs (AMD EPYC)"}], "GGAs": [{"method": "AM05", "program": "VASP 6.6.1", "values": {"formation energy": -0.096}}, {"method": "BLYP", "program": "our DFT code", "values": {"formation energy": -0.196}, "vCPU_hours": 2.2, "longest_run": "Our DFT code, BLYP relaxation (40 atoms, 64 k-points, 8 steps): 2.3 min on 16 vCPUs (AMD EPYC)"}, {"method": "PBE", "program": "VASP 6.6.1", "values": {"formation energy": -0.145}}, {"method": "PBE", "program": "our DFT code", "values": {"formation energy": -0.144}, "vCPU_hours": 1.9, "longest_run": "Our DFT code, PBE relaxation (40 atoms, 64 k-points, 5 steps): 1.9 min on 16 vCPUs (AMD EPYC)"}, {"method": "PBEsol", "program": "our DFT code", "values": {"formation energy": -0.094}, "vCPU_hours": 2.0, "longest_run": "Our DFT code, PBEsol single point (40 atoms, 18 k-points, spin-polarised): 4.3 min on 4 vCPUs (Intel Xeon)"}, {"method": "PBEsol", "program": "VASP 6.6.1", "values": {"formation energy": -0.096}}, {"method": "revPBE", "program": "our DFT code", "values": {"formation energy": -0.14}, "vCPU_hours": 1.4, "longest_run": "Our DFT code, revPBE single point (40 atoms, 18 k-points, spin-polarised): 88 s on 4 vCPUs (AMD EPYC)"}, {"method": "RPBE", "program": "our DFT code", "values": {"formation energy": -0.142}, "vCPU_hours": 1.4, "longest_run": "Our DFT code, RPBE relaxation (40 atoms, 64 k-points, 5 steps): 92 s on 16 vCPUs (AMD EPYC)"}], "GGAs with dispersion forces": [{"method": "BEEF-vdW", "program": "VASP 6.6.1", "values": {"formation energy": -0.149}}, {"method": "optB86b-vdW", "program": "VASP 6.6.1", "values": {"formation energy": -0.117}}, {"method": "optB88-vdW", "program": "VASP 6.6.1", "values": {"formation energy": -0.15}}, {"method": "PBE+D3", "program": "our DFT code", "values": {"formation energy": -0.074}, "vCPU_hours": 2.6, "longest_run": "Our DFT code, PBE+D3 relaxation (40 atoms, 64 k-points, 7 steps): 3.6 min on 16 vCPUs (Intel Xeon)"}, {"method": "rev-vdW-DF2", "program": "VASP 6.6.1", "values": {"formation energy": -0.126}}, {"method": "revPBE+D3", "program": "our DFT code", "values": {"formation energy": -0.024}, "vCPU_hours": 2.0, "longest_run": "Our DFT code, revPBE+D3 relaxation (40 atoms, 64 k-points, 8 steps): 2.2 min on 16 vCPUs (AMD EPYC)"}, {"method": "rVV10", "program": "VASP 6.6.1", "values": {"formation energy": -0.122}}, {"method": "vdW-DF-cx", "program": "VASP 6.6.1", "values": {"formation energy": -0.096}}, {"method": "vdW-DF2", "program": "VASP 6.6.1", "values": {"formation energy": -0.192}}, {"method": "vdW-DF3-opt2", "program": "VASP 6.6.1", "values": {"formation energy": -0.122}}, {"method": "BEEF-vdW, with its ensemble's spread", "program": "VASP 6.6.1", "relaxed_again_from": "r²SCAN", "uncertainty_of_the_calculation": {"formation energy": 0.08}, "values": {"formation energy": -0.149}}], "meta-GGAs": [{"method": "LAK", "program": "VASP 6.6.1", "values": {"formation energy": -0.252}}, {"method": "MS2", "program": "VASP 6.6.1", "values": {"formation energy": -0.084}}, {"method": "OFR2", "program": "VASP 6.6.1", "notes": ["In our tests this functional took one or more elements, which it isn't run on, to energies that seem too low by over 0.1 eV per atom. A compound could do the same."], "values": {"formation energy": -0.168}}, {"method": "revTPSS", "program": "VASP 6.6.1", "notes": ["In our tests this functional took one or more elements, which it isn't run on, to energies that seem too low by over 0.1 eV per atom. A compound could do the same."], "values": {"formation energy": -0.045}}, {"method": "r²SCAN", "program": "our DFT code", "values": {"formation energy": -0.22, "cohesive energy": 2.25}, "vCPU_hours": 0.9, "longest_run": "Our DFT code, r²SCAN relaxation (40 atoms, 36 k-points, 4 steps): 53 s on 16 vCPUs (AMD EPYC)", "notes_on_the_results": {"notes": ["Its formation energy is from hcp Zn (space group P6_3/mmc) and black As (space group Cmce, not its usual form)."]}}, {"method": "r²SCAN", "program": "VASP 6.6.1", "values": {"formation energy": -0.221, "cohesive energy": 2.24}, "notes_on_the_results": {"notes": ["Its formation energy is from hcp Zn (space group P6_3/mmc) and black As (space group Cmce, not its usual form)."]}}, {"method": "r²SCAN+D3", "program": "our DFT code", "values": {"formation energy": -0.196}, "vCPU_hours": 0.99, "longest_run": "Our DFT code, r²SCAN+D3 relaxation (40 atoms, 36 k-points, 6 steps): 79 s on 16 vCPUs (AMD EPYC)"}, {"method": "r²SCAN+D4", "program": "our DFT code", "values": {"formation energy": -0.211}, "vCPU_hours": 1.1, "longest_run": "Our DFT code, r²SCAN+D4 relaxation (40 atoms, 36 k-points, 5 steps): 71 s on 16 vCPUs (AMD EPYC)"}, {"method": "r²SCAN+rVV10", "program": "our DFT code", "values": {"formation energy": -0.198, "cohesive energy": 2.43}, "vCPU_hours": 1.3, "longest_run": "Our DFT code, r²SCAN+rVV10 relaxation (40 atoms, 36 k-points, 6 steps): 1.8 min on 16 vCPUs (AMD EPYC)"}, {"method": "r²SCAN-L", "program": "VASP 6.6.1", "notes": ["In our tests this functional took one or more elements, which it isn't run on, to energies that seem too low by over 0.1 eV per atom. A compound could do the same."], "values": {"formation energy": -0.185}}, {"method": "SCAN", "program": "VASP 6.6.1", "values": {"formation energy": -0.152}}], "hybrid functionals": [{"method": "B3LYP", "program": "our DFT code", "values": {"formation energy": -0.275}, "vCPU_hours": 16, "longest_run": "Our DFT code, B3LYP relaxation (40 atoms, 18 k-points, 8 steps): 22 min on 32 vCPUs (AMD EPYC)"}, {"method": "HSE06", "program": "our DFT code", "values": {"formation energy": -0.239}, "vCPU_hours": 12, "longest_run": "Our DFT code, HSE06 relaxation (40 atoms, 18 k-points, 4 steps): 13 min on 32 vCPUs (Intel Xeon)"}, {"method": "HSE06", "program": "VASP 6.6.1", "values": {"formation energy": -0.234}}, {"method": "HSE06+D3", "program": "our DFT code", "values": {"formation energy": -0.175}, "vCPU_hours": 15, "longest_run": "Our DFT code, HSE06+D3 relaxation (40 atoms, 18 k-points, 5 steps): 16 min on 32 vCPUs (AMD EPYC)"}, {"method": "HSEsol", "program": "our DFT code", "values": {"formation energy": -0.221}, "vCPU_hours": 15, "longest_run": "Our DFT code, HSEsol relaxation (40 atoms, 18 k-points, 4 steps): 17 min on 32 vCPUs (Intel Xeon)"}, {"method": "PBE0", "program": "our DFT code", "values": {"formation energy": -0.244}, "vCPU_hours": 7.9, "longest_run": "Our DFT code, PBE0 relaxation (40 atoms, 18 k-points, 4 steps): 8.2 min on 32 vCPUs (AMD EPYC)"}, {"method": "r²SCAN0", "program": "our DFT code", "values": {"formation energy": -0.304}, "vCPU_hours": 12, "longest_run": "Our DFT code, r²SCAN0 relaxation (40 atoms, 18 k-points, 6 steps): 16 min on 32 vCPUs (AMD EPYC)"}, {"method": "r²SCANh", "program": "our DFT code", "values": {"formation energy": -0.254}, "vCPU_hours": 9.0, "longest_run": "Our DFT code, r²SCANh relaxation (40 atoms, 18 k-points, 3 steps): 8.5 min on 32 vCPUs (AMD EPYC)"}]}, "without_a_value": [{"methods": ["r²SCAN in ABINIT"], "why": "It gave no result. Our own script stopped ABINIT's run of band energies, because its log had been silent for 30 minutes. But ABINIT logs only the first k-point of such a run, so it was probably still working. That is listed as an error, though the stop was ours."}, {"methods": ["AFQMC on cohesion, on r²SCAN in our DFT code"], "why": "Our set-up doesn't run it: Its cell has over 96 electrons to be walked, which is too many for the memory that a run is given here, in the larger basis that a cohesive energy needs."}, {"methods": ["diffusion Monte Carlo on cohesion, on r²SCAN in our DFT code"], "why": "Our set-up doesn't run it: The orbitals of this crystal for diffusion Monte Carlo could need more than the 108 GiB of memory that it is given here."}, {"methods": ["the RPA on formation and cohesion, on r²SCAN in our DFT code"], "why": "Our set-up doesn't run it: For the cell of this crystal, with 40 atoms in 812 Å³, one of the RPA's runs could outlast the 20 hours on 32 vCPUs that a run is given here. The time also goes by a cell's electrons and its symmetry, and is longer for a metal, a magnet or a narrow gap, which take a finer k-mesh here. That goes by its ground state in r²SCAN, and not by the real crystal."}]}